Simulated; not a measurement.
{"formula": "Mn0.5Ti0.5B", "space_group": "Pnma", "property": "random alloy", "of": {"alloy": "Mn1-xTixB", "x": 0.5}, "method": {"name": "r²SCAN on a special quasirandom cell of 64 atoms, at 0 K and without the entropy of mixing", "program": "The DFT code, and icet 4.0 for the arrangement", "known_error": "We have no test on such alloys, and in our tests on eight alloys of two metals, the mixing energy missed the measured or fitted one by 17 meV per atom on average, and by 48 in Cu–Au."}, "notes": ["The cell's spins were started in the ferromagnetic order that was found for MnB. No other start was tried, so a lower state may exist, and a real alloy's spins may be disordered. The mixing energy is taken from each end member's own lowest state, which for TiB has no moments.", "In our tests on metals, r²SCAN made strong magnets' moments 14% too large on average, and gave moments to many that have no magnetic order, which can also shift a mixing energy."], "structure": {"cell": {"a": 5.829, "b": 2.98, "c": 4.392}, "sites": [[{"Mn": 0.5, "Ti": 0.5}, "4c", 0.1758, 0.25, 0.1231], ["B", "4c", 0.0302, 0.25, 0.6016]], "relaxed_in": "r²SCAN", "starting_structure": "one between the relaxed MnB and TiB, both begun in the structure of MnB, which is a measured one from the Crystallography Open Database"}, "values": {"mixing_energy_meV_per_atom": 44.9, "interaction_parameter_eV_per_shared_site": 0.359, "formation_energy_eV_per_atom": -0.636, "net_spin_moment_μB_per_atom": 0.5, "mean_sizes_of_spin_moments_in_atomic_spheres_μB": {"Mn": 2.41, "Ti": 0.22}, "density_g_per_cm3": 5.42, "volume_Å3_per_atom": 9.54, "volume_above_vegards_law_percent": 1.3}, "ground_state": {"method": "r²SCAN", "program": "dft", "energy_above_hull_meV_per_atom": 201}, "notes_on_the_results": {"notes": ["Among measured and predicted phases the hull is of TiB2 (P6/mmm) and Mn, and lies 156 meV per atom below the end members in this structure, from which the mixing energy is taken.", "The mixing energy takes the end members on the cell's own k-points, and would be 44.9 meV per atom with them on their usual meshes. In our tests on small cells of metals, the k-points left errors of up to 4 meV per atom in the mixing energy.", "Of its spins, 12 of the 12 on Ti ended against the net moment, and none had turned over.", "The structure is the supercell's average, in MnB's symmetry, and the atoms lie up to 0.12 Å from its sites. A learned potential took the relaxation's first steps, and DFT finished it.", "The formation energy is relative to antiferromagnetic δ-Mn (lower in r²SCAN than its usual form), ω-Ti (lower in r²SCAN than its usual form) and α-rhombohedral B."]}, "run_times": {"this_property": ["r²SCAN single point, 12 runs (8 atoms): from 6 s (120 k-points, spin-polarised) to 18 s (630 k-points, spin-polarised, light settings) on 4 vCPUs (AMD EPYC), summing to 2.4 min.", "r²SCAN single point, 14 runs (spin-polarised): from 6 s (16 atoms, 350 k-points, light settings) to 17 s (16 atoms, 630 k-points) on 16 vCPUs (AMD EPYC), summing to 2.1 min.", "r²SCAN relaxation, 4 runs (spin-polarised): from 8 s (8 atoms, 540 k-points, 6 steps) to 28 s (16 atoms, 324 k-points, 8 steps) on 16 vCPUs (AMD EPYC), summing to 66 s.", "r²SCAN single point with band energies (8 atoms, 1,296 k-points, bands at 510 k-points, spin-polarised): 13 s on 16 vCPUs (AMD EPYC).", "The learned potential PET-MAD, first guess at the structure, which DFT may not use (8 atoms): 12 s on 4 vCPUs (AMD EPYC).", "r²SCAN single point, 10 runs (8 atoms): from 5 s (500 k-points, light settings) to 34 s (1,440 k-points) on 4 vCPUs (AMD EPYC), summing to 2.2 min.", "r²SCAN single point, 5 runs (spin-polarised): from 6 s (8 atoms, 500 k-points, light settings) to 6.1 min (64 atoms, 180 k-points) on 16 vCPUs (AMD EPYC), summing to 6.9 min.", "r²SCAN relaxation, 2 runs (7 steps): 9 s (8 atoms, 432 k-points) and 5.0 min (64 atoms, 80 k-points, spin-polarised) on 16 vCPUs (AMD EPYC).", "r²SCAN single point with band energies (8 atoms, 500 k-points, bands at 420 k-points): 5 s on 16 vCPUs (AMD EPYC).", "The learned potential PET-OMat, relaxations of the shaken end members, with the choice of their supercell (64 atoms): 14 s on 4 vCPUs (AMD EPYC).", "icet and the learned potential PET-OMat, search for a special quasirandom structure, and its relaxation to start DFT from (64 atoms): 27 s on 4 vCPUs (AMD EPYC).", "Together these used 4.5 vCPU-hours.", "Its runs, timed or not, include those on its pure end members."]}}